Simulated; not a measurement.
{"formula": "BaAg2SeS", "space_group": "I4cm", "property": "electric field gradients and quadrupole couplings", "method": {"name": "r²SCAN+rVV10", "program": "dft", "known_error": "In our tests on 74 crystals, 83 quadrupole couplings of various elements lay typically 10% from the measured ones, and within 25% four times in five, though small ones can be far off."}, "notes": ["The gradients are for atoms at rest. Vzz is the tensor's principal value of largest size. A coupling is the size of eQVzz/h, for the isotope's tabulated quadrupole moment Q (Stone, IAEA, INDC(NDS)-0833, 2021).", "The remaining notes are on the crystal's structure and ground state.", "r²SCAN+rVV10 puts Cu's and Ag's filled d levels too high, so such a compound's gap is typically 0.6 to 1.1 eV too narrow, and can close."], "values": {"sites": {"Ag": {"Vzz_1e21_V_per_m2": 15.2, "asymmetry": 0.29}, "Ba": {"Vzz_1e21_V_per_m2": -1.0, "asymmetry": 0.0, "isotope": "137Ba", "quadrupole_coupling_size_MHz": 5.71, "highest_NQR_line_MHz": 2.86}, "Se": {"Vzz_1e21_V_per_m2": 15.3, "asymmetry": 0.68}, "S": {"Vzz_1e21_V_per_m2": -8.85, "asymmetry": 0.0, "Vzz_axis": "along c", "isotope": "33S", "quadrupole_coupling_size_MHz": 14.8, "highest_NQR_line_MHz": 7.42}}}, "structure": {"cell": {"a": 6.479, "c": 12.807}, "sites": [["Ag", "8c", 0.1612, 0.6612, 0], ["Ba", "4a", 0, 0, 0.2119], ["Se", "4b", 0.5, 0, 0.1787], ["S", "4a", 0, 0, 0.449]], "relaxed_in": "r²SCAN+rVV10", "starting_structure": "a calculated one from the Alexandria database"}, "ground_state": {"method": "r²SCAN+rVV10", "program": "dft", "energy_above_hull_meV_per_atom": 79, "magnetic_order": "none"}, "notes_on_the_results": {"notes": ["By Löwdin's projections, S's p orbital along the axis of Vzz holds 1.72 electrons, and the two across it 1.62 each on average. These counts move charge from anions to cations, so they compare only between sites with like neighbours, and to about 0.03 electron. In our tests an imbalance of under 0.2 electron followed the gradient poorly."]}, "run_times": {"this_property": ["r²SCAN+rVV10 single point with electric field gradients (10 atoms, 147 k-points): 23 s on 4 vCPUs (AMD EPYC).", "r²SCAN+rVV10 single point (10 atoms, 147 k-points): 35 s on 4 vCPUs (AMD EPYC).", "Together these used 3.9 vCPU-minutes."]}}